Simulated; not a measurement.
{"formula": "TiFeRuGe", "space_group": "F-43m", "property": "elastic stiffness", "method": {"name": "r²SCAN, from the stresses under strains of about 1% with the atoms relaxed, at 0 K", "program": "dft", "known_error": "In our tests of r²SCAN on semiconductors and insulators without moments, the bulk modulus was typically 6% from the measured one (167 crystals), and the shear modulus 4%, mostly too high (57). The strained cells have tetrahedra with Blöchl's correction."}, "notes": ["The constants are the independent ones, in Voigt's notation.", "The first three moduli are a polycrystal's, as Hill's means of Reuss's and Voigt's bounds, and they give the sound speeds and the Debye temperature. The hydrostatic bulk modulus is a single crystal's, in the limit of zero pressure. The minimum conductivity is Cahill's estimate of what vibrations alone would carry in the same solid fully disordered, at high temperature, and isn't the crystal's.", "An elastically stable crystal can still have unstable vibrations.", "The remaining notes are on the crystal's structure and ground state.", "r²SCAN puts the magnetic metals Cr, Fe and Co too low in energy beside many of their compounds, so one that has been made can seem unstable, most of all where that element is among its competing phases.", "In an intermetallic compound, boride, carbide or silicide of a transition metal, the gap in r²SCAN can be too wide as well as too narrow."], "values": {"bulk_modulus_GPa": 237, "shear_modulus_GPa": 129, "young_modulus_GPa": 329, "poisson_ratio": 0.27, "elastically_stable": true, "elastic_constants_GPa": {"C11": 414, "C12": 149, "C44": 127}, "density_g_per_cm3": 8.94, "hydrostatic_bulk_modulus_GPa": 237, "bulk_modulus_bounds_GPa": [237, 237], "shear_modulus_bounds_GPa": [129, 130], "universal_anisotropy_index": 0.0, "bulk_over_shear_modulus": 1.83, "young_moduli_along_x_y_z_GPa": [336, 336, 336], "linear_compressibilities_along_x_y_z_per_TPa": [1.41, 1.41, 1.41], "longitudinal_sound_speed_km_per_s": 6.77, "transverse_sound_speed_km_per_s": 3.81, "mean_sound_speed_km_per_s": 4.23, "debye_temperature_K": 538, "minimum_lattice_thermal_conductivity_W_per_m_K": 1.5}, "structure": {"cell": {"a": 5.907}, "sites": [["Ti", "4a", 0, 0, 0], ["Fe", "4c", 0.25, 0.25, 0.25], ["Ru", "4d", 0.75, 0.75, 0.75], ["Ge", "4b", 0.5, 0.5, 0.5]], "relaxed_in": "r²SCAN", "starting_structure": "a calculated one from the Open Quantum Materials Database"}, "ground_state": {"method": "r²SCAN", "program": "dft", "energy_above_hull_meV_per_atom": 84, "magnetic_order": "none"}, "run_times": {"this_property": ["r²SCAN relaxation in a fixed cell for the elastic constants, 2 runs (4 atoms, 18×18×18 k-mesh, 4 steps): 12 to 22 s each on 16 vCPUs (AMD EPYC)."]}}